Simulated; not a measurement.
{"formula": "ScZr2NbO", "space_group": "P4/mmm", "property": "orbital make-up of the electronic states", "method": {"name": "r²SCAN, with Löwdin's projections of the states", "program": "our DFT code", "known_error": "In our tests on 61 crystals, our DFT code and VASP agreed within 0.05 eV on a centre and 1 point on a share nine times in ten, but another choice of orbitals often changes a share by 10 to 60% of itself, and typically moves a centre by 0.1 eV, or by 0.3 for an early metal's d and 0.7 for a metal's p."}, "notes": ["Our DFT code projects the states on free atoms' orbitals, made orthogonal by Löwdin's method, and our own script averages over energy, so counts and shares are approximate.", "A shell's centre is the mean energy of the middle 80% of its filled states, over all its element's atoms, and its marks are the means around their 10% and 90% points. Its count includes its share of the bonds, so a formally empty shell has one too.", "What a shell has below the lowest energy that is counted, as in the 2s bands of N, O and F, is left out, so its count can be short.", "Energies are from the Fermi level, and states are counted down to −12 eV. A shell may have gaps between its marks, so its centre is a mean and needn't be a level. Weight in a distant band can pull a mark far out, and the centre too.", "Densities of states are of both spins, and are converged to about 5%, except beside narrow peaks and in dips. Those at the Fermi level are averaged over about 0.1 eV, so beside a steep edge they take in its tail.", "The rest of the states lies in shells that aren't named, such as most elements' outer s, or in no orbital, as between the atoms. Most metals' empty p shells aren't projected on, so their neighbours' counts and shares take in part of that weight.", "The d shell of Sc is wide enough to take in part of the neighbours' states, so its weight in the filled states and at the Fermi level can be too high."], "structure": {"cell": {"a": 4.559, "c": 4.257}, "sites": [["Sc", "1a", 0, 0, 0], ["Zr", "2e", 0, 0.5, 0.5], ["Nb", "1c", 0.5, 0.5, 0], ["O", "1b", 0, 0, 0.5]], "relaxed_in": "r²SCAN", "starting_structure": "a calculated one from the Alexandria database"}, "values": {"filled_shells": {"Sc 3d": {"electrons_per_atom": 1.7, "centre_eV": -1.91, "lower_mark_eV": -6.5, "upper_mark_eV": -0.4}, "Zr 4d": {"electrons_per_atom": 3.0, "centre_eV": -1.68, "lower_mark_eV": -5.3, "upper_mark_eV": -0.4}, "Nb 4d": {"electrons_per_atom": 4.3, "centre_eV": -1.27, "lower_mark_eV": -2.3, "upper_mark_eV": -0.3}, "O 2p": {"electrons_per_atom": 4.9, "centre_eV": -6.95, "lower_mark_eV": -7.7, "upper_mark_eV": -5.9}}, "states_at_the_fermi_level_per_eV_per_atom": 0.62, "mean_states_per_eV_per_atom_in_ranges_from_the_fermi_level": {"−1.5 to 0 eV": 0.92, "−0.3 to 0 eV": 0.67, "0 to 0.3 eV": 0.6, "0 to 1.5 eV": 0.84}, "shares_at_the_fermi_level_percent": {"Zr 4d": 39, "Nb 4d": 32, "Sc 3d": 12, "O 2p": 1, "the rest": 16}, "states_at_the_fermi_level_per_eV_per_atom_of_its_element": {"Sc 3d": 0.37, "Zr 4d": 0.6, "Nb 4d": 1.0, "O 2p": 0.016}}, "ground_state": {"method": "r²SCAN", "program": "our DFT code", "energy_above_hull_meV_per_atom": 109, "magnetic_order": "none"}, "notes_on_the_results": {"notes": ["Within 1.5 eV of the Fermi level the density of states, per eV and atom and averaged over about 0.1 eV, is highest (1.32) at +1.30 eV. Within 1.5 eV of the Fermi level it is lowest (0.59) at +0.60 eV."]}, "run_times": {"this_property": ["Our DFT code, r²SCAN single point with density of states (5 atoms, 8×8×8 k-mesh, 3,600-point k-mesh for the density of states): 19 s on 4 vCPUs (AMD EPYC)."]}}